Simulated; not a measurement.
{"property": "adsorption energy", "adsorbate": "SiCl4", "adsorbate_name": "silicon tetrachloride", "adsorbate_formula": "Cl4Si", "surface": "Cu(100), with half a layer of Cl in fourfold hollows (c(2×2))", "series": ["Adsorption of the chlorosilanes on Cu(100), with half a layer of Cl in fourfold hollows (c(2×2)), changing the number of Cl", "Adsorption of the compounds MCl4 on Cu(100), with half a layer of Cl in fourfold hollows (c(2×2)), changing the central atom M"], "definition": "The energy of the slab with one adsorbate, less those of the relaxed clean slab and the free adsorbate, so that a negative one means binding. It has no zero-point, thermal or spin–orbit term.", "method": "Plane-wave PAW DFT, with a dipole correction and Gaussian smearing of 0.2 eV, extrapolated to none. r²SCAN+rVV10 relaxed the slabs at a cutoff of 570 eV with a shifted 2×2 mesh, and their energies are single points with a shifted 4×4 mesh. rev-vdW-DF2 and vdW-DF2 each relaxed the lowest structure and its references again, with no search of its own (so a looser form may be lower in it) and with the slab scaled to its own lattice, at 510 eV (570 for vdW-DF2). The free adsorbate is in a box, at Γ with 0.01 eV of smearing. The DFT code's cutoffs are the middle of a smooth edge, and its single points have its search for lower electronic states. The slab's runs have no spin.", "slab": "The slab was cut from the bulk crystal, with 4 atomic layers. The lowest 2 are held at the bulk's places. Its cell has 64 Cu and 8 Cl, and one adsorbate on one side, which is 0.99 per nm².", "search": "The learned potential PET-MAD with D3 and another learned potential proposed poses from 208 starts and 48 further moves. DFT took a few steps in 8 trials, and went on to relax 3. The search was for the whole molecule, and didn't look for its reactions, whose products may lie much lower. Starts were put in contact, so a barrier may lie between the gas and a structure here.", "known_errors": "This sort of face wasn't checked against measurements. On others r²SCAN+rVV10 mostly bound small adsorbates too strongly, with mean errors of 23% for atoms, radicals and CO on bare metals, 31% for other molecules there and 41% on bare conducting compounds. Against the RPA on its own structures, on Cu, Ru, Mo and TiN, r²SCAN+rVV10 bound molecules more strongly by 0.42 eV on average (44%, in 38 cases), and atoms and radicals by 0.45 eV (12%, in 17). rev-vdW-DF2 did so by 21% and 13%. In 70 random cases, two searches that were at least as thorough as this one differed by over 0.05 eV in five (by up to 1.2 eV, or about 50%), and in a sixth only one of them found a minimum with the molecule whole. So a lower structure is missed in a few per cent or more. In 25 cases, 1.3 to 2 times the area moved the energy by 0.02 eV on average (1%), and 0.19 at most. On ten metallic faces two more held layers moved CO's and O's energies by 0.06 eV on average (2%), and by 0.13 at most.", "adsorption_energy_eV": {"r²SCAN+rVV10": -0.37, "rev-vdW-DF2": -0.33, "vdW-DF2": -0.36}, "agreement": "The 3 functionals agree on the sign. They span 0.04 eV, or 11% of r²SCAN+rVV10's value.", "in_r²SCAN+rVV10": {"geometry": {"about": "A bond here is a distance within 0.4 Å of the sum of two covalent radii, or 0.3 Å with H.", "binding": "No atom of it is within bonding distance of the surface, and it has no ordinary hydrogen bond.", "pair_that_comes_nearest_to_a_bond_ang": {"adsorbate Cl to surface Cl": 3.6}, "height_of_its_lowest_Cl_over_the_outermost_Cl_ang": 2.74, "its_most_changed_bonds_free_and_adsorbed_ang": {"Si–Cl": [[2.022, 2.024], [2.022, 2.024], [2.022, 2.023], [2.022, 2.021]]}, "largest_move_in_the_slab_but_for_H_ang": {"Cl": 0.02}, "shortest_distance_to_its_periodic_images_ang": 7.0}, "parts_of_the_energy_eV": {"straining_the_slab": 0.0, "straining_the_adsorbate": 0.0, "joining_the_two_in_those_shapes": -0.37}, "rVV10's_term_within_the_whole_eV": -0.29, "bader_charges_e": {"net_on_the_adsorbate's_atoms": 0.0}, "dipole_of_the_free_adsorbate_debye": 0.0, "work_function_clean_and_covered_eV": [5.36, 5.34], "vibrations": {"about": "Harmonic and unscaled. The slab is fixed. Modes against the surface are rough, and those under 100 cm⁻¹ aren't listed.", "free_per_cm": [614, 611, 611, 416, 218, 218, 218, 145, 145], "adsorbed_per_cm": [615, 605, 603, 414, 218, 218, 217, 148, 147], "change_of_zero_point_energy_on_adsorption_eV": 0.01}, "structure": {"about": "In Å, from the slab's nearest atom, with z along the outward normal.", "cell_ang": [[10.07, 0.0, 0.0], [0.0, 10.07, 0.0], [0.0, 0.0, 28.0]], "adsorbate": ["Si -0.68 0.70 3.64", "Cl -2.39 0.06 2.77", "Cl -1.02 1.04 5.60", "Cl 0.75 -0.72 3.45", "Cl -0.06 2.41 2.76"], "nearest_atoms_of_the_slab": ["Cl 0.00 0.00 0.00", "Cl -2.53 2.53 0.02", "Cl 2.52 2.52 0.03", "Cl -2.51 -2.52 0.03", "Cl 0.00 5.03 0.03", "Cl -5.03 0.00 0.03", "Cl 2.51 -2.51 0.03", "Cu -1.26 1.26 -1.63", "Cu 1.26 1.26 -1.63", "Cu -1.26 -1.26 -1.63"]}}, "as_the_other_functionals_relaxed_it": {"rev-vdW-DF2": {"lattice_longer_by_percent": 1.3, "distance_from_its_Cl_to_Cl_ang": 3.62}, "vdW-DF2": {"lattice_longer_by_percent": 5.4, "distance_from_its_Cl_to_Cl_ang": 3.69}}, "orbital_levels_from_the_vacuum_eV": {"about": "An empty level within 1.2 eV of the vacuum is left out.", "r²SCAN+rVV10": {"free_adsorbate": {"highest_filled": -8.47, "lowest_empty": -1.39}}}, "runs_below": "They are those on the slab with its adsorbate, and any that ran out of memory. The references' had like inputs, and are left out with their warnings. The first steps were stopped after six on purpose, which the DFT code can call a failure.", "run_times": ["relaxations with a learned potential, and not DFT (77 atoms): 10 s on one shared H100.", "search for poses with the learned potential PET-MAD-S 1.6.0 and D3 (77 atoms): 721 s on 16 vCPUs (Intel Xeon).", "r²SCAN+rVV10 first steps from several poses in the DFT code, 2 runs (77 atoms): 728 to 881 s each on 8 vCPUs (AMD EPYC).", "r²SCAN+rVV10 relaxation, 3 runs (77 atoms): 135 to 708 s each on 8 vCPUs (AMD EPYC).", "r²SCAN+rVV10 forces at displaced structures, for vibrations, in the DFT code (77 atoms): 2,742 s on 8 vCPUs (Intel Xeon).", "r²SCAN+rVV10 single point (77 atoms): 470 s on 16 vCPUs (AMD EPYC).", "rev-vdW-DF2 relaxation (77 atoms): 310 s on 8 vCPUs (AMD EPYC).", "rev-vdW-DF2 single point (77 atoms): 110 s on 16 vCPUs (Intel Xeon).", "vdW-DF2 relaxation (77 atoms): 755 s on 8 vCPUs (AMD EPYC).", "vdW-DF2 single point (77 atoms): 124 s on 16 vCPUs (AMD EPYC)."]}